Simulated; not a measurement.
{"formula": "MgCdTe2", "space_group": "Amm2", "property": "lattice thermal conductivity", "of": {"temperature_K": 300}, "method": {"name": "the phonons' Boltzmann equation with three-phonon, four-phonon and isotope scattering, and wave-like tunnelling between branches, on forces from r²SCAN+rVV10", "program": "The DFT code, phono3py 4.13 and FourPhonon 1.3, with our own scripts for the force constants", "known_error": "In our test of r²SCAN near 300 K on 44 crystals that are bonded in three dimensions, it lay typically 13% above single crystals' measured values and 50% above polycrystals', and one in ten was off by a factor of 2."}, "notes": ["The crystal is taken as perfectly ordered, and any mixing of its elements on one kind of site, as in a solid solution, would usually lower the conductivity, and greatly if their masses differ widely.", "The conductivity is a mean over directions, for the perfect lattice as it is at 0 K, whether or not that survives to this temperature.", "The force constants were fitted to the forces in 178 randomly displaced supercells, with Born charges found by perturbation theory with r²SCAN.", "The strongest bonds set the cubic forces' share, which says little of a loosely held atom.", "The carriers' medians are weighted by the heat that each mode carries, and that of the free path needn't be the product of the other two. These medians follow whichever modes still carry the heat, so more scattering can raise them.", "The carriers' speed along a direction is only its part that way, and the figures that name no direction are of the mean.", "Branches are counted from the lowest at each wavevector.", "The phonons' mesh has 1,350 wavevectors, and a listed mode's share of the heat is that of all its equivalent wavevectors together. The modes nearest Γ also stand for the longer waves that the mesh misses, so their shares, and those of the lowest frequencies, depend on the mesh. The four-phonon rates are sampled at random, so the lifetime and share of a mode that is scattered mostly that way can be far off.", "Tunnelling between branches is in the conductivity, and is left out of the shares of the heat and of the medians.", "The grains' walls are taken to scatter every phonon. The values by axis within one grain have the bulk crystal's tunnelling.", "An element's sites are numbered in the order in which the structure lists them.", "Wavevectors q are in the reciprocal axes of the conventional cell.", "The values leave out spin–orbit coupling.", "The remaining notes are on the crystal's structure and ground state.", "The gap in r²SCAN+rVV10 is typically 20 to 30% too narrow, by our tests.", "With spin–orbit coupling a gap in r²SCAN+rVV10 is usually too narrow, so it needn't be nearer the real one than the gap without."], "caution": "The crystal's structure or ground state is in some doubt; see the notes after the results.", "values": {"conductivity_W_per_m_K": 2.3, "conductivity_by_axis_W_per_m_K": {"a": 4.0, "b": 1.5, "c": 1.5}, "isotopically_pure_conductivity_W_per_m_K": 2.4, "conductivity_in_100_nm_grains_W_per_m_K": 1.4, "conductivity_by_axis_within_one_100_nm_grain_W_per_m_K": {"a": 2.6, "b": 0.85, "c": 0.87}, "frequency_below_which_heat_is_carried_in_100_nm_grains_cm-1": {"50%": 31, "90%": 73}, "percent_of_heat_by_the_lowest_three_branches_in_100_nm_grains": 59, "lattice_thermal_diffusivity_mm2_per_s": 2.0, "isochoric_heat_capacity_MJ_per_m3_K": 1.17, "heat_carriers": {"median_free_path_nm": 51, "median_speed_km_per_s": 1.3, "median_lifetime_ps": 41, "percent_of_heat_capacity_that_carries_half_the_heat": 1.4}, "heat_carriers_along_the_best_direction": {"median_speed_km_per_s": 1.2, "median_lifetime_ps": 28, "percent_of_heat_capacity_that_carries_half_the_heat": 1.3}, "heat_carriers_along_the_worst_direction": {"median_speed_km_per_s": 0.87, "median_lifetime_ps": 54, "percent_of_heat_capacity_that_carries_half_the_heat": 0.41}, "frequency_below_which_heat_is_carried_cm-1": {"50%": 23, "90%": 55}, "percent_of_heat_by_frequency_cm-1": {"0 to 10": 13, "10 to 20": 27, "20 to 30": 24, "30 to 40": 13, "40 to 50": 11, "50 to 60": 3, "60 to 70": 2, "70 to 80": 4, "over 80": 4}, "percent_of_heat_by_branch": {"1": 25, "2": 27, "3": 19, "4": 9, "5": 6, "6": 4, "7 to 24": 10}, "modes_that_carry_the_most_heat": [{"branch": 3, "at": "q = (1/15, 0, 0)", "equivalent_wavevectors": 2, "frequency_cm-1": 16, "speed_km_per_s": 3.2, "lifetime_ps": 120, "percent_of_heat": 2.3}, {"branch": 3, "at": "q = (1/15, 1/9, 0)", "equivalent_wavevectors": 4, "frequency_cm-1": 17, "speed_km_per_s": 2.7, "lifetime_ps": 82, "percent_of_heat": 1.9}, {"branch": 3, "at": "q = (1/15, 0, 1/5)", "equivalent_wavevectors": 4, "frequency_cm-1": 21, "speed_km_per_s": 2.8, "lifetime_ps": 68, "percent_of_heat": 1.8}, {"branch": 3, "at": "q = (0, 1/9, 0)", "equivalent_wavevectors": 2, "frequency_cm-1": 11, "speed_km_per_s": 2.5, "lifetime_ps": 180, "percent_of_heat": 1.7}, {"branch": 1, "at": "q = (1/15, 1/9, 1/5)", "equivalent_wavevectors": 8, "frequency_cm-1": 10, "speed_km_per_s": 1.2, "lifetime_ps": 170, "percent_of_heat": 1.4}, {"branch": 2, "at": "q = (1/15, 0, 0)", "equivalent_wavevectors": 2, "frequency_cm-1": 8, "speed_km_per_s": 1.7, "lifetime_ps": 260, "percent_of_heat": 1.4}, {"branch": 1, "at": "q = (0, 1/9, 0)", "equivalent_wavevectors": 2, "frequency_cm-1": 5, "speed_km_per_s": 1.2, "lifetime_ps": 650, "percent_of_heat": 1.4}, {"branch": 3, "at": "q = (0, 0, 1/5)", "equivalent_wavevectors": 2, "frequency_cm-1": 12, "speed_km_per_s": 2.2, "lifetime_ps": 120, "percent_of_heat": 1.3}], "heat_capacity_weighted_anharmonic_linewidth_percent_of_frequency": 2.0, "cubic_forces_at_classical_thermal_displacements_percent_of_harmonic": 23, "four_phonon_percent_of_heat_carrying_phonons_scattering": 20, "tunnelling_percent_of_conductivity": 2}, "structure": {"cell": {"a": 4.646, "b": 9.172, "c": 12.755}, "sites": [["Mg", "2a", 0, 0, 0], ["Mg", "2a", 0, 0, 0.2619], ["Cd", "4e", 0.5, 0.246, 0.5106], ["Te", "2b", 0.5, 0, 0.3804], ["Te", "2b", 0.5, 0, 0.8739], ["Te", "4d", 0, 0.2512, 0.1382]], "relaxed_in": "r²SCAN+rVV10", "starting_structure": "a calculated one from the Alexandria database"}, "ground_state": {"method": "r²SCAN+rVV10", "program": "dft", "energy_above_hull_meV_per_atom": 71, "magnetic_order": "none"}, "notes_on_the_results": {"notes": ["The conductivity would be 28% higher without four-phonon scattering, and 3% lower in the relaxation-time approximation.", "Our own correction for the longest sound waves, which phono3py's mesh samples poorly, gives 10% of the conductivity.", "Tunnelling isn't calculated again for the mean values without four-phonon scattering, with one isotope of each element and in grains, but is held at 0.05 W/(m K).", "By the fitted force constants, the lowest optical mode at Γ is 23 cm⁻¹, with 55% of its kinetic energy on Te (37% on Te3 and 13% on Te2) and 41% on Cd; and the lowest mode of the waves that double the cell, at q = (0, 1/2, 1/2), is 14 cm⁻¹, with 65% of its kinetic energy on Te (38% on Te3 and 16% on Te1) and 28% on Cd. Under 40 cm⁻¹ the fit can be off by tens of cm⁻¹, and can hide a weak instability.", "A separate calculation of its harmonic spectrum, by frozen waves, found no imaginary mode at its own wavevectors.", "The remaining notes are on the crystal's structure and ground state.", "Another structure of this formula, one from the Materials Project in space group R3m, lies 68 meV per atom below the crystal."]}, "run_times": {"this_property": ["Drawing of randomly displaced supercells: 1 s on 4 vCPUs (AMD EPYC).", "r²SCAN+rVV10 single point, 142 runs: from 9 s (40 atoms, 4 k-points) to 37 s (32 atoms, 12 k-points) on 16 vCPUs, summing to 41 min.", "r²SCAN+rVV10 single point, 40 runs: from 23 s (24 atoms, 2×2×2 k-mesh) to 34 s (32 atoms, 4 k-points) on 4 vCPUs (AMD EPYC), summing to 19 min.", "r²SCAN DFPT permittivity and Born charges with their ground state (8 atoms, 54 k-points, further k-points of its own for the field's response): 40 s on 16 vCPUs (AMD EPYC).", "phono3py and FourPhonon, phonon Boltzmann transport with three-phonon scattering and randomly sampled four-phonon processes, after a fit of force constants to given forces (8 atoms, 1,350 three-phonon q-points): 4.0 min on 16 vCPUs (AMD EPYC).", "Together these used 13 vCPU-hours."]}}